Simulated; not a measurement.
{"formula": "Fe5O7F3", "space_group": "Pmn2_1", "property": "refractive index and optical absorption", "method": {"name": "r²SCAN+U by independent particles, moved to HSE06's gap, without excitons, local fields, phonons or spin–orbit coupling", "program": "dft", "known_error": "We have no test on magnets, and in our tests on 54 other crystals with direct gaps over 1.2 eV, it missed the refractive index measured below the gap by 3% on average."}, "notes": ["HSE06 can hold up moments and open a false gap in a compound that is really a metal, as many with one d electron or a mixed valence are.", "The onsets share the error of HSE06's gap. In our tests on 44 magnetic insulators of 3d metals, HSE06 missed the measured gap, mostly an edge of absorption, by 0.7 eV on average, and was usually too wide.", "The remaining notes are on the crystal's structure and ground state.", "In our tests on oxides, the gap in r²SCAN with a U missed measured ones by 0.5 eV on average, and was about as often too wide as too narrow.", "r²SCAN+U can choose the wrong magnetic order, or give one to a crystal that really has none."], "caution": "Some of these results are doubtful; see the notes after them.", "structure": {"cell": {"a": 14.863, "b": 4.623, "c": 4.625}, "sites": [["Fe", "2a", 0, 0.2195, 0], ["Fe", "4b", 0.1007, 0.7525, 0.4654], ["Fe", "4b", 0.1933, 0.2119, 0.9978], ["O", "2a", 0, 0.9212, 0.2936], ["O", "4b", 0.0954, 0.0429, 0.7945], ["O", "4b", 0.0977, 0.4225, 0.1805], ["O", "4b", 0.204, 0.9337, 0.3042], ["F", "2a", 0, 0.539, 0.6844], ["F", "4b", 0.2012, 0.5483, 0.6946]], "relaxed_in": "r²SCAN+U (U = 2.5 eV on Fe)", "starting_structure": "a calculated one from the Materials Project"}, "values": {"refractive_index_at_long_wavelengths": 2.78, "electronic_permittivity": 7.71, "refractive_index_at_589_nm": 3.01, "refractive_index_at_589_nm_by_polarisation": {"along a": 2.84, "along b": 3.11, "along c": 3.06}, "birefringence_at_long_wavelengths": 0.339, "birefringence_at_589_nm": 0.372, "abbe_number": null, "onset_of_direct_absorption_at_1_per_μm_eV": 1.49, "onset_above_band_gap_eV": 0.17, "onset_of_direct_absorption_at_10_per_μm_eV": 1.65, "direct_absorption_at_589_nm_per_μm": 28, "efficiency_of_an_ideal_solar_cell_0.5_μm_thick_by_direct_absorption_percent": 29.0}, "ground_state": {"method": "r²SCAN+U", "program": "dft", "energy_above_hull_meV_per_atom": 101, "magnetic_order": "antiferromagnetic"}, "notes_on_the_results": {"notes": ["Every transition is moved up by 0.92 eV, which makes the least direct gap 1.36 eV, as in HSE06. The band gap in HSE06 is 1.32 eV, and without phonons nothing is absorbed between the two.", "The transition across r²SCAN+U's least direct gap, at Γ, is forbidden or nearly so: its Kane energy 2|p|²/m is under 0.01 eV. No transition at that point up to 3.0 eV higher has a mean Kane energy of 1 eV.", "Some polarisation reaches 1 per μm at 1.43 eV, and at 1.54 eV all of them do, a spread of 0.11 eV. By axis, it is first reached at 1.54 eV along a, 1.43 eV along b and 1.51 eV along c.", "Up to 8 eV, the mean ε₂, smoothed by 0.1 eV, has peaks of 8.4 at 1.8 eV, 7.9 at 2.2 eV and 6.8 at 4.1 eV.", "Light of 589 nm lies above the direct gap, so the index there is the real part of a complex one, which we haven't tested and which can change fast with the wavelength. The mean index doesn't rise from 656 nm to 486, where it is 2.89 and 2.19, so it has no Abbe number.", "Sunlight (AM1.5G) offers 35.5 mA/cm² above the band gap of 1.32 eV, of which a film 500 nm thick on a mirror, with no reflection at its front, absorbs 30.9. With only the radiative loss of a perfect absorber with that gap, a film's efficiency would be 29.0%. That is as uncertain as the absorption near the edge.", "The shift exceeds the gap that it corrects, so the strength of the absorption near the edge is uncertain. Where that absorption is strong, the index is uncertain too, even at long wavelengths. In a magnet one shift for all transitions is crude, and those within an ion's own shell, which colour many such crystals, are missing. Its magnetic order, with its orbitals, has less symmetry than the given structure, and so adds to any difference between polarisations. Domains, or warmth, would average that part out.", "The order of its spins splits polarisations that the given structure makes alike, so the spread of the onsets is unsure, and the birefringence may owe something to that order.", "The remaining notes are on the crystal's structure and ground state.", "In its magnetic order, a distortion strains the crystal by up to 0.6% and shifts atoms by up to 0.05 Å, which is averaged out in the structure that is given."]}, "run_times": {"this_property": ["HSE06 single point with band energies (30 atoms, 30 k-points, bands at 10 k-points, spin-polarised): 2.6 min on 16 vCPUs (AMD EPYC).", "r²SCAN+U single point with independent-particle optics (30 atoms, 112 k-points, 56-point k-mesh for the optics, 269 bands, k·p interpolation between the k-points, spin-polarised): 2.1 min on 16 vCPUs (AMD EPYC).", "r²SCAN+U single point with independent-particle optics (30 atoms, 112 k-points, 1 k-point for the optics, 84 empty bands, spin-polarised): 2.9 min on 16 vCPUs (AMD EPYC).", "Together these used 2.0 vCPU-hours."]}}